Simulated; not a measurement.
{"formula": "La4Ti5O2S12", "space_group": "Amm2", "property": "relaxed structure and formation energy", "method": {"name": "r²SCAN", "program": "dft", "known_error": "On compounds other than oxides and halides in our tests, it missed measured formation enthalpies by 0.06 eV per atom and volumes by 1.6% on average. Its competing phases and elements may have used any of our builds. Put on one zero, their energies agreed within 0.13 meV per atom in nine of ten, but about one magnetic run in fifty ended in another state."}, "notes": ["The hull is built from a list of measured and predicted phases of these elements, in the same method. Most of those were relaxed by a learned potential and then loosely by DFT, which in a few left the potential's cell as it was.", "In our tests the cohesive energies of 22 transition metals missed by 0.4 eV per atom on average, and a compound carries its elements' errors in proportion.", "A label such as La1 counts that element's sites, in the structure's order.", "r²SCAN can choose the wrong magnetic order, or give one to a crystal that really has none."], "caution": "Some of these results are doubtful; see the notes after them.", "values": {"formation_energy_eV_per_atom": -2.228, "energy_above_hull_meV_per_atom": 18, "cohesive_energy_eV_per_atom": 5.72, "band_gap_eV": 0.15, "gap_is_direct": false, "least_direct_gap_eV": 0.26, "density_g_per_cm3": 4.43, "volume_Å3_per_atom": 19.75, "magnetic_order": "ferromagnetic", "kind_of_order_is_decided_in_this_method": true, "net_moment_μB_per_formula_unit": 2.0, "dimensions_of_bonding": 3, "is_polar": true, "nearest_neighbours_Å": {"Ti–O": 1.94, "Ti–S": 2.25, "La–O": 2.49}, "neighbours": {"La1, La2 and La3": "1 O at 2.49 to 2.52 Å and 8 S at 2.88 to 3.25 Å", "Ti1 and Ti3": "6 S at 2.31 to 2.92 Å [TiS₆ octahedron, uneven bonds, angles 77 to 120°]", "Ti2": "6 S at 2.25 to 2.71 Å [TiS₆ octahedron, uneven bonds, angles 84 to 96°]", "Ti4": "2 O at 1.94 and 1.96 Å (172° apart), 4 S (2 at 2.37 and 2 at 2.59 Å) and 3 Ti (1 at 2.97, 1 at 2.99 and 1 at 3.10 Å) [TiO₂S₄ octahedron, angles 73 to 101°]", "Ti5": "2 O at 1.95 and 1.96 Å (169° apart), 4 S (2 at 2.32 and 2 at 2.65 Å) and 3 Ti (1 at 2.99, 1 at 3.00 and 1 at 3.02 Å) [TiO₂S₄ octahedron, uneven bonds, angles 72 to 106°]", "Ti6": "6 S at 2.42 to 2.47 Å and 2 Ti at 3.00 and 3.10 Å [TiS₆ octahedron, angles 82 to 98°]", "O1, O2 and O3": "2 Ti at 1.94 to 1.96 Å (98 to 102° apart) and 2 La at 2.49 to 2.52 Å", "S1": "3 Ti (1 at 2.52 and 2 at 2.63 Å) and 2 La at 2.93 Å", "S2": "1 Ti at 2.25 Å and 2 La at 2.88 Å", "S3, S8 and S9": "1 Ti at 2.31 to 2.47 Å and 4 La at 2.98 to 3.10 Å", "S4": "5 Ti (2 at 2.59, 2 at 2.65 and 1 at 2.71 Å)", "S5": "2 Ti at 2.58 and 2.92 Å and 4 La (2 at 3.12 and 2 at 3.20 Å)", "S6": "2 Ti at 2.74 and 2.87 Å and 4 La (2 at 3.11 and 2 at 3.25 Å)", "S7 and S10": "2 Ti at 2.32 to 2.46 Å (78 to 102° apart) and 2 La at 2.92 to 3.04 Å", "S11": "3 Ti (1 at 2.37 and 2 at 2.43 Å) and 2 La at 3.05 and 3.13 Å"}, "shortest_distances_of_other_pairs_Å": {"La–Ti": 3.64, "La–La": 3.97}, "lowest_mixture_of_other_formulas": [{"formula": "La20Ti11O6S44", "space_group": "Pmmn", "share_of_atoms": 0.704, "formation_energy_eV_per_atom": -2.367, "structure_is_from": "the Materials Project"}, {"formula": "Ti3S4", "space_group": "P6_3/m", "share_of_atoms": 0.243, "formation_energy_eV_per_atom": -1.663, "structure_is_by_analogy": true}, {"formula": "TiO2", "space_group": "I4_1/amd", "share_of_atoms": 0.052, "formation_energy_eV_per_atom": -3.326, "structure_is_from": "the Materials Project"}], "energy_above_that_mixture_meV_per_atom": 18}, "structure": {"cell": {"a": 8.514, "b": 14.59, "c": 14.628}, "sites": [["La", "4c", 0.2592, 0, 0], ["La", "4c", 0.2667, 0, 0.4214], ["La", "8f", 0.2643, 0.2082, 0.2155], ["Ti", "2a", 0, 0, 0.2267], ["Ti", "2a", 0, 0, 0.7199], ["Ti", "4d", 0, 0.1804, 0.5409], ["Ti", "4e", 0.5, 0.1017, 0.611], ["Ti", "4e", 0.5, 0.1034, 0.8152], ["Ti", "4e", 0.5, 0.2471, 0.962], ["O", "2b", 0.5, 0, 0.5235], ["O", "2b", 0.5, 0, 0.8993], ["O", "4e", 0.5, 0.1889, 0.7114], ["S", "2a", 0, 0, 0.5479], ["S", "2a", 0, 0, 0.8739], ["S", "4c", 0.27, 0, 0.2116], ["S", "4c", 0.318, 0, 0.7102], ["S", "4d", 0, 0.1276, 0.3484], ["S", "4d", 0, 0.1378, 0.087], ["S", "4d", 0, 0.1649, 0.7013], ["S", "4e", 0.5, 0.131, 0.0806], ["S", "4e", 0.5, 0.1312, 0.3448], ["S", "8f", 0.2823, 0.1708, 0.882], ["S", "8f", 0.2851, 0.1736, 0.5375]], "relaxed_in": "r²SCAN", "before_relaxation": {"source": "a calculated one from the Materials Project", "space_group": "Pm", "cell": {"a": 10.363, "b": 8.476, "c": 10.366, "beta": 90.06}, "sites": [["La", "2c", 0, 0.2345, 0], ["La", "2c", 0.0031, 0.2374, 0.4165], ["La", "2c", 0.5819, 0.2405, 0.4237], ["La", "2c", 0.5842, 0.2367, 0.9966], ["Ti", "1a", 0.0886, 0, 0.7088], ["Ti", "1a", 0.2916, 0, 0.5016], ["Ti", "1a", 0.2916, 0, 0.9113], ["Ti", "1a", 0.2931, 0, 0.2101], ["Ti", "1a", 0.4988, 0, 0.71], ["Ti", "1a", 0.7882, 0, 0.7082], ["Ti", "1b", 0.2944, 0.5, 0.7054], ["Ti", "1b", 0.3151, 0.5, 0.107], ["Ti", "1b", 0.8074, 0.5, 0.1955], ["Ti", "1b", 0.9291, 0.5, 0.7066], ["O", "1a", 0.1008, 0, 0.9003], ["O", "1a", 0.1023, 0, 0.5188], ["O", "1a", 0.4813, 0, 0.5205], ["O", "1a", 0.482, 0, 0.8997], ["S", "1a", 0.0544, 0, 0.2093], ["S", "1a", 0.5286, 0, 0.2096], ["S", "1a", 0.7911, 0, 0.472], ["S", "1a", 0.7917, 0, 0.9474], ["S", "1b", 0.0567, 0.5, 0.2018], ["S", "1b", 0.1116, 0.5, 0.8625], ["S", "1b", 0.1134, 0.5, 0.559], ["S", "1b", 0.4285, 0.5, 0.8988], ["S", "1b", 0.452, 0.5, 0.5546], ["S", "1b", 0.5311, 0.5, 0.2078], ["S", "1b", 0.7943, 0.5, 0.9489], ["S", "1b", 0.8012, 0.5, 0.4712], ["S", "2c", 0.2894, 0.1834, 0.7118], ["S", "2c", 0.2895, 0.2196, 0.0554], ["S", "2c", 0.2919, 0.2227, 0.368], ["S", "2c", 0.633, 0.2221, 0.7109], ["S", "2c", 0.79, 0.2279, 0.211], ["S", "2c", 0.943, 0.2157, 0.7093]]}}, "notes_on_the_results": {"notes": ["DFT reaches this structure both by itself and after a learned potential has taken the relaxation's first steps. No distortion of lower symmetry was looked for, except any that an order of spins or orbitals brings, so the crystal may be unstable against one.", "The crystal's relaxation began in space group Pm with 46 atoms in the primitive cell, and ended within 0.03 Å of the higher symmetry of space group Amm2.", "Through its 1 O and 8 S, La1 shares faces with 4 La and 1 Ti, edges with 4 Ti, and corners with 7 La and 3 Ti. Through its 1 O and 8 S, La2 shares faces with 4 La and 3 Ti, edges with 4 Ti, and corners with 7 La and 1 Ti. Through its 1 O and 8 S, La3 shares faces with 4 La and 2 Ti, edges with 4 Ti, and corners with 7 La and 2 Ti. Through its 0 to 2 O and 4 to 6 S, each Ti shares faces with 0 to 8 La and 0 to 2 Ti, edges with 0 to 8 La and 0 to 2 Ti, and corners with 0 to 8 La and 2 to 8 Ti (Ti–S–Ti 124 to 176°).", "The formation energy is relative to double hcp La, ω-Ti (lower in r²SCAN than its usual form), O₂ molecules and orthorhombic S₈.", "The TiO₂ in the mixture lies 14 meV per atom below its usual form, which is in space group P4_2/mnm (COD 9001681).", "Another structure of this formula, one from the Materials Project in space group Pm, is level with the crystal, and has nearly the same volume.", "The band gap runs from the top of the valence bands at the zone-boundary point k = (0.5, 0, 0) in the minority spin to the bottom of the conduction bands at the zone-boundary point k = (0.5, 0, 1) in the other. The least direct gap within one spin lies at the zone-boundary point k = (0.5, 0, 0). Here k is in the reciprocal axes of the conventional cell.", "Without a U, the gap in r²SCAN of a compound with moments on an open d shell can be several times too narrow."]}, "run_times": {"relaxation_and_ground_state": ["The learned potential PET-MAD, first guess at the structure, which DFT may not use (46 atoms): 20 s on 4 vCPUs (AMD EPYC).", "r²SCAN single point, 75 runs: from 15 s (46 atoms, 3×3×3 k-mesh, light settings) to 4.5 min (92 atoms, 24 k-points, spin-polarised) on 16 vCPUs, summing to 1.9 h.", "r²SCAN relaxation, 11 runs (spin-polarised): from 1.7 min (46 atoms, 48 k-points, 2 steps) to 12 min (92 atoms, 12 k-points, 11 steps) on 16 vCPUs (AMD EPYC), summing to 54 min.", "r²SCAN single point, 8 runs (spin-polarised, light settings): from 1.9 min (92 atoms, 2×2×2 k-mesh) to 8.5 min (92 atoms, 24 k-points) on 16 vCPUs (AMD EPYC), summing to 31 min.", "r²SCAN relaxation (46 atoms, 24 k-points, spin-polarised, 6 steps): 17 min on 16 vCPUs (AMD EPYC).", "r²SCAN single point with band energies, 2 runs (46 atoms, 48 k-points, spin-polarised): 2.9 min (bands at 47 k-points) and 3.0 min (bands at 23 k-points) on 16 vCPUs (AMD EPYC).", "Together these used 59 vCPU-hours."]}}